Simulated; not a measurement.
{"formula": "KAgZnCl5", "space_group": "C2/c", "property": "orbital make-up of the electronic states", "method": {"name": "r²SCAN+rVV10, with Löwdin's projections of the states", "program": "our DFT code", "known_error": "In our tests on 61 crystals, our DFT code and VASP agreed within 0.05 eV on a centre and 1 point on a share nine times in ten, but another choice of orbitals often changes a share by 10 to 60% of itself, and typically moves a centre by 0.1 eV, or by 0.3 for an early metal's d and 0.7 for a metal's p."}, "notes": ["Our DFT code projects the states on free atoms' orbitals, made orthogonal by Löwdin's method, and our own script averages over energy, so counts and shares are approximate.", "A shell's centre is the mean energy of the middle 80% of its filled states, over all its element's atoms, and its marks are the means around their 10% and 90% points. Its count includes its share of the bonds, so a formally empty shell has one too.", "In our tests against measurement (in arXiv:1505.05245 and arXiv:2007.11150), r²SCAN put the d states of Zn and Cd 1.6 to 3.2 eV too high.", "Energies are from the valence-band top, and states are counted down to −12 eV, or −17 for K 3p, Zn 3d and Cl 3p. A shell may have gaps between its marks, so its centre is a mean and needn't be a level. Weight in a distant band can pull a mark far out, and the centre too.", "The shares of the highest filled and the lowest empty state are means over any states that are degenerate with them. Those within 0.3 eV can differ, since a flatter band nearby can outweigh that state.", "The rest of the states lies in shells that aren't named, such as most elements' outer s, or in no orbital, as between the atoms. Most metals' empty p shells aren't projected on, so their neighbours' counts and shares take in part of that weight.", "The remaining notes are on the crystal's structure and ground state.", "r²SCAN+rVV10 can choose the wrong magnetic order, or give one to a crystal that really has none."], "caution": "The crystal's structure or ground state is in some doubt; see the notes after the results.", "structure": {"cell": {"a": 8.35, "b": 11.867, "c": 9.012, "beta": 112.25}, "sites": [["K", "4e", 0, 0.3372, 0.25], ["Ag", "4a", 0, 0, 0], ["Zn", "4e", 0, 0.6756, 0.25], ["Cl", "4e", 0, 0.0699, 0.25], ["Cl", "8f", 0.1129, 0.2238, 0.6051], ["Cl", "8f", 0.1863, 0.4436, 0.9394]], "relaxed_in": "r²SCAN+rVV10", "starting_structure": "a calculated one from the Alexandria database"}, "values": {"filled_shells": {"K 3p": {"electrons_per_atom": 6.0, "centre_eV": -11.67, "lower_mark_eV": -11.7, "upper_mark_eV": -11.6}, "Ag 4d": {"electrons_per_atom": 9.5, "centre_eV": -3.11, "lower_mark_eV": -4.6, "upper_mark_eV": -1.0}, "Zn 3d": {"electrons_per_atom": 10.0, "centre_eV": -5.47, "lower_mark_eV": -5.7, "upper_mark_eV": -4.0}, "Cl 3p": {"electrons_per_atom": 5.6, "centre_eV": -2.02, "lower_mark_eV": -4.4, "upper_mark_eV": -0.8}}, "shares_within_0.3_eV_of_the_valence_band_top_percent": {"Cl 3p": 68, "Ag 4d": 28, "Zn 3d": 1, "the rest": 2}, "shares_within_0.3_eV_of_the_conduction_band_bottom_percent": {"Cl 3p": 61, "Ag 4d": 34, "Zn 3d": 1, "the rest": 4}, "shares_of_the_highest_filled_state_percent": {"Cl 3p": 68, "Ag 4d": 29, "Zn 3d": 1, "the rest": 2}, "shares_of_the_lowest_empty_state_percent": {"Cl 3p": 60, "Ag 4d": 35, "Zn 3d": 1, "the rest": 4}}, "ground_state": {"method": "r²SCAN+rVV10", "program": "our DFT code", "energy_above_hull_meV_per_atom": 32, "magnetic_order": "antiferromagnetic"}, "notes_on_the_results": {"notes": ["The highest energy at which K 3p holds most of the states is −11.57 eV, and the next band begins 5.75 eV above that.", "The remaining notes are on the crystal's structure and ground state.", "In r²SCAN+rVV10, a gap as narrow as this crystal's is often half the real one, or less."]}, "run_times": {"this_property": ["Our DFT code, r²SCAN+rVV10 single point with density of states (16 atoms, 100 k-points, 567-point k-mesh for the density of states, spin-polarised): 4.0 min on 16 vCPUs (Intel Xeon)."]}}